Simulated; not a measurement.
{"formula": "SrCaP2", "space_group": "P-62m", "property": "piezoelectric response", "method": {"name": "r²SCAN+rVV10, from the Berry phases and stresses of strained cells, the Born charges and the vibrations at Γ, at 0 K, with the response to a field in r²SCAN", "program": "dft", "known_error": "In our tests of r²SCAN on three crystals like wurtzite, d₃₃ was 2 to 20% from the measured one, and a soft crystal's coefficients, or those whose electrons' and atoms' parts largely cancel, can be much further off."}, "notes": ["The coefficients are the independent ones of one domain, in Voigt's notation, with x along a and y in the plane of a and b. e is for a held strain, and d for a free crystal. Both change sign in the inverted crystal."], "caution": "The crystal's structure or ground state is in some doubt; see the notes after the results.", "values": {"largest_longitudinal_e_C_per_m2": 0.1, "largest_longitudinal_d_pC_per_N": 1.7, "largest_shear_d_pC_per_N": 3.5, "size_of_hydrostatic_d_pC_per_N": 0.0, "largest_longitudinal_g_mV_m_per_N": 20.1, "largest_thickness_coupling_k2_percent": 0.1, "largest_shear_thickness_coupling_k2_percent": 0.4, "largest_clamped_film_e31f_C_per_m2": 0.14, "largest_harvesting_figure_GPa": 0.23, "e_C_per_m2": {"e11": -0.1}, "d_pC_per_N": {"d11": -1.7}, "elastic_constants_GPa": {"C11": 95.0, "C12": 35.2, "C13": 30.3, "C33": 104, "C44": 36.7}}, "structure": {"cell": {"a": 7.794, "c": 5.924}, "sites": [["Sr", "3f", 0.3618, 0, 0], ["Ca", "3g", 0.6927, 0, 0.5], ["P", "2e", 0, 0, 0.194], ["P", "4h", "1/3", "2/3", 0.3093]], "relaxed_in": "r²SCAN+rVV10", "starting_structure": "a calculated one, made by putting other elements into a structure from the Materials Project or the Crystallography Open Database and relaxing it with the learned potential PET-OMat"}, "ground_state": {"method": "r²SCAN+rVV10", "program": "dft", "energy_above_hull_meV_per_atom": 0, "magnetic_order": "none"}, "notes_on_the_results": {"notes": ["The longitudinal e is largest in size along a, at −0.10 C/m². Of that, −0.04 comes from the electrons with the atoms held, and −0.06 from the atoms' shifts, to which the vibration at 152 cm⁻¹ (45% Sr, 43% Ca and 13% P, by kinetic energy) gives −0.08.", "A plate's most nearly longitudinal thickness vibration has a coupling k² of up to 0.1%, with the plate's normal along a. Along it, the static permittivity with the cell held is 9.7, and the stiffness against stretching is 95 GPa. A shear thickness vibration's k² is up to 0.4%, with the normal along the lattice's [1 −1 0]. Its motion is along (x, y, z) = (0.50, 0.87, 0.00), with an e of 0.10 C/m² in size and a stiffness at zero field of 29.9 GPa. The static permittivity along that normal is 9.7.", "In a film that its substrate holds in the plane, the transverse coefficient e₃₁,f, which is the charge on its faces for a stretch in the plane, is up to 0.14 C/m² in size, with the film's normal along a. With that normal, e₃₁,f is +0.14 C/m² for a stretch along (x, y, z) = (0.00, 1.00, 0.00), against +0.03 for one across that. Of the +0.14, +0.06 comes from the electrons with the atoms held, and +0.08 from the atoms' shifts, to which the vibration at 152 cm⁻¹ (45% Sr, 43% Ca and 13% P, by kinetic energy) gives +0.11. The harvesting figure e₃₁,f²/ε is up to 0.23 GPa, with the normal along a, where the film's relative permittivity is 9.7.", "In size, the largest longitudinal d is 1.7 pC/N, along a. The largest voltage coefficient g of a plate with electrodes on its faces, which is d over the free crystal's permittivity, both along its normal, is 20.1 mV m/N, along a. The largest shear coefficient of any cut is 3.5 pC/N in size, with the field along the lattice's [1 −1 0], and the shear in a plane that contains the field. The crystal isn't polar, so an equal pressure on all sides gives no polarisation.", "The remaining notes are on the crystal's structure and ground state.", "At its size, the gap in r²SCAN+rVV10 is typically 20 to 40% too narrow, by our tests, and can be under half the real one."]}, "run_times": {"this_property": ["r²SCAN+rVV10 finite-difference Γ-point phonons with their ground state (12 atoms, 96 k-points): 50 s on 16 vCPUs (AMD EPYC).", "r²SCAN DFPT permittivity and Born charges with their ground state (12 atoms, 96 k-points, further k-points of its own for the field's response): 45 s on 16 vCPUs (AMD EPYC).", "r²SCAN+rVV10 single point with Berry-phase polarisation, 3 runs (12 atoms, 150 k-points): 18 to 19 s each on 4 vCPUs (AMD EPYC), summing to 55 s.", "r²SCAN+rVV10 single point with Berry-phase polarisation, 2 runs (12 atoms, 150 k-points): 11 to 14 s each on 16 vCPUs (AMD EPYC).", "Together these used 36 vCPU-minutes."]}}